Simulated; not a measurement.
{"formula": "LaPt2", "space_group": "Fd-3m", "property": "electron–phonon coupling and superconductivity", "method": {"name": "Harmonic phonons and their coupling to the electrons by linear response in r²SCAN, without spin–orbit coupling, and then the isotropic Eliashberg equations, with an assumed μ* of 0.13, the conventional value (arXiv:cond-mat/9604124), which we take at the phonons' root mean square energy", "program": "dft", "known_error": "In our tests on 39 superconductors it gave 0.3 to 5.5 times the measured transition temperature, and typically 1.3 times, on 20 its λ was typically 1.5 times the value inferred from experiment, and a few metals that hardly superconduct, or don't, got transitions of up to 12 K."}, "notes": ["The mesh of phonons stands for a supercell 11 Å wide. The electrons' smearing of 0.4 eV, with which the phonons were calculated, can hide a weak charge-density wave. For the sums over the Fermi surface, the phonons and their coupling were interpolated onto a much denser mesh.", "Spin–orbit coupling is left out, which may matter with Pt.", "A transition temperature of zero means that none was found down to 0.1 K."], "structure": {"origin_choice": 2, "cell": {"a": 7.823}, "sites": [["La", "8a", 0.125, 0.125, 0.125], ["Pt", "16d", 0.5, 0.5, 0.5]], "relaxed_in": "r²SCAN", "starting_structure": "a measured one from the Crystallography Open Database"}, "values": {"electron_phonon_coupling_lambda": 0.22, "lambda_by_the_element_that_moves": {"La": 0.08, "Pt": 0.13}, "three_lowest_branches_share_of_lambda_percent": 29, "most_strongly_coupled_share_of_the_zone_that_gives_half_of_lambda_percent": 42, "superconducting_temperature_K": 0.0, "superconducting_temperature_at_other_mu_star_K": {"0.10": 0, "0.16": 0}, "superconducting_temperature_anisotropic_K": 0.0, "sommerfeld_coefficient_with_phonon_enhancement_mJ_per_K2_per_mol_of_formula_units": 2.6, "states_of_both_spins_at_fermi_level_per_eV_per_atom": 0.3, "plasma_energy_eV": 3.1, "root_mean_square_fermi_speed_1e6_m_per_s": 0.5, "coupling_weighted_logarithmic_mean_phonon_energy_meV": 9.3, "coupling_weighted_root_mean_square_phonon_energy_meV": 11, "lambda_times_mean_square_phonon_energy_meV2": 26, "phonon_energy_below_which_half_of_lambda_lies_meV": 8.7, "highest_phonon_energy_meV": 24}, "measured": ["The measured superconducting critical temperature is 0.46 K (quoted by Kawashima et al., arXiv:1210.4624, 2012).", "Measured: Sommerfeld coefficient 0.39 mJ/(K²·mol of atoms) (low-temperature heat capacity)."], "ground_state": {"method": "r²SCAN", "program": "dft", "energy_above_hull_meV_per_atom": 10, "magnetic_order": "none"}, "notes_on_the_results": {"notes": ["With an eighth of the points on the mesh for the Fermi surface, λ comes out 12% lower. That is usually mostly the coarser mesh's own error, and no error bar. The full mesh's density of states is within 3% of the converged one. The phonons' own mesh wasn't refined."]}, "run_times": {"this_property": ["r²SCAN single point, 2 runs (6 atoms): 6 s (4×4×4 k-mesh) and 8 s (9×9×9 k-mesh) on 4 vCPUs (AMD EPYC).", "r²SCAN relaxation (6 atoms, 7×7×7 k-mesh, 2 steps): 9 s on 4 vCPUs (AMD EPYC).", "r²SCAN DFPT electron–phonon coupling with its ground state, Boltzmann resistivity and Eliashberg equations (6 atoms, 6×6×6 k-mesh, 2×2×2 q-mesh, 16×16×16 fine k- and q-mesh): 8.9 min on 16 vCPUs (AMD EPYC).", "Together these used 2.4 vCPU-hours."]}}